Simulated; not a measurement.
{"formula": "CdZnSe2", "space_group": "R3m", "property": "point defect", "of": {"defect": "Li on Cd's site"}, "method": {"name": "HSE06 supercell at one k-point, with the atoms held where r²SCAN+rVV10 left them after a search in PBEsol, and corrected for its size", "program": "VASP 6.6.1, with our DFT code for the band gap and the permittivities, and pydefect 0.10.1 for the correction"}, "notes": ["Charges from +1 to −1 were calculated, in a supercell of 48 atoms whose images lie 11.0 Å apart. There, at one mean-value k-point, away from Γ, VASP relaxed nine defect structures with PBEsol, and then, with r²SCAN+rVV10, the best at each charge that the defect held. A relaxation stops, often at its first step in the second functional, once it is predicted to gain under 4 meV more in the first or 8 meV in the second, and that gain is counted. One that runs out of steps may have up to 50 meV left. The size correction (after Kumagai and Oba) uses a static permittivity of 9.6 to 10.0 by axis.", "Only the nearest neighbours are listed, so longer bonds may be left out.", "A shallow level's depth isn't the hybrid's own, since the model takes its mass and permittivity from the study in r²SCAN.", "The remaining notes are on the crystal's structure and ground state.", "The gap in r²SCAN+rVV10 is typically 20 to 30% too narrow, by our tests."], "caution": "Some of these results are doubtful; see the notes after them.", "values": {"host_band_gap_eV": 1.73, "stable_charges": [0, -1], "transition_levels": [{"charges": "0/-1", "above_valence_band_eV": 0.09, "below_conduction_band_eV": 1.64, "kind": "shallow acceptor"}]}, "structure": {"cell": {"a": 4.135, "c": 20.51}, "sites": [["Cd", "3a", 0, 0, 0], ["Zn", "3a", 0, 0, 0.4974], ["Se", "3a", 0, 0, 0.1282], ["Se", "3a", 0, 0, 0.6161]], "relaxed_in": "r²SCAN+rVV10", "starting_structure": "a calculated one from the Materials Project"}, "ground_state": {"method": "r²SCAN+rVV10", "program": "our DFT code", "energy_above_hull_meV_per_atom": 27, "magnetic_order": "none"}, "notes_on_the_results": {"notes": ["VASP then ran HSE06 on three of the defect's structures and on the perfect cell, with the atoms held. Those are the states that were stable in r²SCAN or might become so, and the hybrid hasn't tested any other charge. The valence-band top is the perfect cell's highest level, moved by r²SCAN's step from its k-point to the true top, and the gap of 1.7 eV is HSE06's by our DFT code.", "As the Fermi level rises through the gap, the defect's charge goes from 0 to −1. (0/−1) is shallow: no deeper state of its hole was found, and a hydrogen-like model with a calculated band mass of 0.62 free-electron masses binds it by roughly 0.086 eV. No positive state was found to be stable in the gap (though the crossing (+1/−1) lies only 0.06 eV inside the valence band).", "Counting from the valence-band top, the study from r²SCAN+rVV10's energies, in the same gap, has (0/−1) shallow, about 0.086 eV from the valence-band top by a hydrogen-like model.", "At a charge of −1, it has 4 Se at 2.46 to 2.51 Å, where Cd had 4 Se at 2.60 to 2.63 Å.", "In HSE06 some of the charge is in a band at a charge of 0, so that state is left out.", "These further numbers aren't settled. A state at a charge of 0 isn't counted, since some of the charge is in a band. If it is counted, then by HSE06's own states, at +1, 0 and −1, (0/−1) lies 0.15 eV above the valence-band top. The energy of so spread a hole depends on the cell. At its one k-point, the perfect crystal's highest filled level lies 0.16 eV below the valence-band top, and the hole gains up to 0.11 eV by exchange with itself.", "The remaining notes are on the crystal's structure and ground state.", "Another structure of this formula, one built by analogy in space group I-42d, lies 23 meV per atom below the crystal."], "on_the_method": {"known_error": "Only two deep acceptors' levels were checked, which were 0.06 and 0.13 eV deeper than measured."}}, "run_times": {"this_property": ["Our DFT code, r²SCAN single point, 2 runs (4 atoms): 5 s (108 k-points) and 7 s (392 k-points) on 4 vCPUs (AMD EPYC).", "Our DFT code, r²SCAN single point with band energies, 2 runs (4 atoms, 108 k-points): 4 s (bands at 3 k-points) and 7 s (bands at 68 k-points) on 4 vCPUs (AMD EPYC).", "Our DFT code, HSE06 single point (4 atoms, 196 k-points): 29 s on 16 vCPUs (Intel Xeon).", "Our DFT code, r²SCAN single point with band energies (4 atoms, 196 k-points, bands at 4 k-points): 8 s on 4 vCPUs (Intel Xeon).", "Our DFT code, r²SCAN DFPT Γ-point phonons, permittivity and Born charges with their ground state (4 atoms, 256 k-points, 864-point k-mesh for the density and further k-points of its own for the field's response): 17 s on 16 vCPUs (AMD EPYC).", "pydefect, finite-size charge corrections, 10 runs: 2 to 3 s each on 4 vCPUs, summing to 25 s.", "Its runs, timed or not, include those on the perfect crystal, and the semilocal search for the defect's structures."]}}